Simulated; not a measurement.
{"formula": "La2AlCrS6", "space_group": "P2_1/c", "property": "magnetic ordering temperature, exchange couplings and magnons", "method": {"name": "r²SCAN fit to collinear orders' energies, with a classical Monte Carlo", "program": "The DFT code and UppASD 6.0.2", "known_error": "On insulators in our tests, it came within a quarter of the measured ordering temperature for 8 of 17, and was mostly too high."}, "notes": ["The couplings are from the energies of collinear orders, with the relaxed crystal held. 15 runs were made, in cells of up to 40 atoms. The k-meshes have 12 to 24 points.", "The Curie–Weiss temperature is much rougher than an ordering temperature, and can have the wrong sign where couplings compete.", "A coupling's neighbours are the number of such pairs that an atom of its first site has, on average.", "With the same couplings, quantum spins S would have mean-field and Curie–Weiss temperatures (S + 1)/S times as large as these classical ones.", "For Cr, Mn, Fe and Ni, r²SCAN's couplings are about 1.2 to 2.2 times too strong (judging by Alaei et al., arXiv:2504.15764). Classical spins order too low, which partly hides that in the temperature.", "The remaining notes are on the crystal's structure and ground state.", "r²SCAN can choose the wrong magnetic order, or give one to a crystal that really has none."], "caution": "Some of these results are doubtful; see the notes after them.", "values": {"curie_temperature_K": 24, "mean_field_temperature_K": 30, "curie_weiss_temperature_K": 30, "model_keeps_the_order": true, "magnon_bandwidth_meV": 7.6, "spin_wave_stiffness_meV_Å2": 37, "exchange_stiffness_pJ_per_m": 0.22, "mean_spins_with_what_they_induce_μB": {"Cr": 3.0}, "chief_couplings": [{"pair": "Cr–Cr", "distance_Å": 6.44, "neighbours": 2, "J_meV": 0.71}, {"pair": "Cr–Cr", "distance_Å": 6.62, "neighbours": 4, "J_meV": 0.64}, {"pair": "Cr–Cr", "distance_Å": 6.62, "neighbours": 4, "J_meV": 0.39}, {"pair": "Cr–Cr", "distance_Å": 6.9, "neighbours": 2, "J_meV": 1.11}]}, "structure": {"cell": {"a": 6.442, "b": 6.902, "c": 11.28, "beta": 124.65}, "sites": [["La", "4e", 0.2783, 0.0907, 0.749], ["Al", "2a", 0, 0, 0], ["Cr", "2d", 0.5, 0, 0.5], ["S", "4e", 0.1532, 0.0107, 0.2489], ["S", "4e", 0.2369, 0.6937, 0.046], ["S", "4e", 0.3563, 0.1927, 0.046]], "relaxed_in": "r²SCAN", "starting_structure": "a calculated one from the Alexandria database"}, "ground_state": {"method": "r²SCAN", "program": "dft", "energy_above_hull_meV_per_atom": 51, "magnetic_order": "ferromagnetic"}, "notes_on_the_results": {"notes": ["They are fitted to E = −Σ J e·e over pairs of unit vectors, so a positive J favours parallel spins. There are 5 couplings, out to 9.3 Å, which take in those of longer bonds. Of the couplings, 1 is too small to tell from none, and taken as none. The fit misses the energies by 0.09 meV per spin, where those energies span 5.8 meV per spin. So large a misfit could hide weak couplings that matter, so the results are rough.", "All of one atom's couplings add up to: Cr +7.79 meV.", "In the model this order is stable against every small turn, so no spiral, canting or other order lies lower.", "The magnons are from linear spin-wave theory without anisotropy. Their stiffness is the geometric mean of three principal values that run from 27 to 52 meV Å².", "The remaining notes are on the crystal's structure and ground state.", "Without a U, the gap in r²SCAN of a compound with moments on an open d shell can be several times too narrow."]}, "run_times": {"this_property": ["r²SCAN single point, 14 runs (spin-polarised): from 8 s (20 atoms, 24 k-points) to 24 s (40 atoms, 12 k-points) on 16 vCPUs (AMD EPYC), summing to 3.8 min.", "r²SCAN single point (20 atoms, 24 k-points, spin-polarised): 23 s on 4 vCPUs (AMD EPYC).", "UppASD, classical Heisenberg Monte Carlo temperature scan with the model's ground state and spin waves (2 spins and 12 couplings per cell, supercells of some thousands of spins): 14 s on 16 vCPUs (Intel Xeon).", "Together these used 65 vCPU-minutes."]}}